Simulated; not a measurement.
{"step": "CHCOH* → CHCO* + H*", "face": "RuAl(110)", "about": "Part of a network of reactions for the thermal atomic layer deposition of RuAl on itself. The slab was cut from the crystal at rev-vdW-DF2's lattice (a = 2.993 Å), and is 6.3 Å thick, with its lowest 50% of atoms held and Al and Ru outermost. In rev-vdW-DF2 its surface energy is 42% above that of the lowest face that was tried, (100), at chemical potentials midway between those of the film's equilibria with its two neighbouring solids. In rev-vdW-DF2's tests of this slab with Cl, CO and an adatom, a finer k-mesh than the energies' moved an energy of adsorption by up to 0.007 eV (0.4%), a wider cell (where the site was the same) by 0.01 eV (0.6%), and more held layers by 0.05 eV (2.7%), where the percentages are of those energies' mean size. The clean slab has no moment in rev-vdW-DF2, but r²SCAN+rVV10 has a magnetic state that is 1 meV an atom lower, which isn't used.", "method": "Plane-wave PAW DFT in our DFT code. rev-vdW-DF2 made the structures and vibrations, from starts that learned potentials proposed, and r²SCAN+rVV10, optB88-vdW and RPBE are single points on those structures. optB88-vdW is close kin to rev-vdW-DF2, so their agreement shows little, and RPBE has no dispersion, so it binds large fragments too weakly. A star marks what is adsorbed. Each fragment is alone in its cell on a clean face, where a film that grows is crowded and rough. Energies are electronic, with no zero-point energy unless they say so. The slab is Al32Ru32, with its lowest 32 atoms held, in a cell of 1.01 nm² by 22.5 Å, with a dipole correction. Its k-mesh is 2×2 shifted for structures and 3×3 for energies, which are extrapolated from a Gaussian smearing of 0.2 eV. Each energy had a search for lower electronic states. rev-vdW-DF2's also tested for a magnet, and the other methods have spin only where it found one. Wavenumbers are with the slab held still, so by the reduced mass the stretch of a bond to one of its atoms is too low, by up to about half where that atom is much the lighter. Reactants and products are each at their lowest found, and apart, from runs that aren't among those timed here. Free molecules and solids were relaxed in rev-vdW-DF2 too, in cells and meshes of their own, and each method has one cutoff for them and the slab. Atoms count as bonded within 1.22 times the sum of their covalent radii plus 0.1 Å, and hollows of different stacking aren't told apart.", "search": "The learned potential PET-MAD began 18 scans and 40 guesses with the bonds half made, and refined the lowest, which it also tried at 24 other places. Another learned potential climbed from 32 copies of the lowest tops. DFT tried 3 of the lowest paths, and a lower one may exist. Moves between sites and conformers are taken to be faster than the step. One calculator jumped between all these structures, which is the likely cause of any warning on its trajectory's energy.", "known_errors": ["Against 15 barriers of small molecules on Ru, Rh, Ir and NiAl, derived from measurements (three are those of functionals that match molecular beams, one of them RPBE), the mean absolute error was 0.41 eV (46% of the mean size) in rev-vdW-DF2, 0.50 (55%) in r²SCAN+rVV10, 0.35 (39%) in optB88-vdW and 0.16 (18%) in RPBE. On average rev-vdW-DF2 put the 7 from the gas 0.56 eV (77%) too low, the 5 splittings on the surface 0.29 eV (31%) too low and the 3 recombinations 0.28 eV (22%) too high. In rev-vdW-DF2, 29 differences between them of over 0.2 eV (0.87 on average) were 58% off, and 86% had the right sign. So rev-vdW-DF2 missed our pass mark (0.2 eV and 25%, with differences under 50% off and 85% right in sign). RPBE met it. Trends between faces are barely tested. No measured case had a halogen, a precursor or a large ligand, or was on Mo or a silicide.", "A random 162 steps were searched again on PET-MAD alone, about three times as hard and from another seed. In rev-vdW-DF2 its top was over 0.1 eV lower (about 14% of a typical barrier) in 24, and that much higher in 11. Only 10 of the lower ones were converged saddles that lead to the products, and those were at most 0.5 eV lower.", "As a test of the program alone, VASP made r²SCAN+rVV10 single points on the same structures for 1099 steps of smaller fragments without spin. Its barriers differed from our DFT code's by a mean 0.004 eV (0.6% of their mean size), and by at most 0.03."], "outcome": "The top is a saddle that was converged on DFT's forces, with a negative curvature along its mode. DFT relaxations from its two sides gave the structures before and after it. Those could stop at 0.05 eV/Å, so either may be a shelf and no true minimum.", "top_above_the_reactants_eV": {"rev-vdW-DF2": 0.9, "r²SCAN+rVV10": 1.01, "optB88-vdW": 0.94, "RPBE": 0.92, "range": "0.11 eV, 12% of their mean size (0.11 eV without RPBE)"}, "top_above_the_free_molecule_eV": {"rev-vdW-DF2": -2.52, "r²SCAN+rVV10": -2.73, "optB88-vdW": -2.35, "RPBE": -1.65, "range": "1.08 eV, 47% of their mean size (0.38 eV without RPBE)", "signs": "agree"}, "reaction_energy_eV": {"rev-vdW-DF2": -0.39, "r²SCAN+rVV10": -0.5, "optB88-vdW": -0.39, "RPBE": -0.28, "range": "0.22 eV, 56% of their mean size (0.11 eV without RPBE)", "signs": "agree"}, "rates": {"about": "By transition-state theory, at kT/h over the highest in free energy of the top and the two sides, with no tunnelling, diffusion or count of equivalent paths. Where two fragments meet, a constant is per site, and is to be multiplied by both coverages. The adsorbate's atoms vibrate harmonically on a rigid slab, with imaginary modes and those under 50 cm⁻¹ raised to that, which understates the entropy of what is loosely bound.", "°C": [200, 300, 400], "forward": {"rev-vdW-DF2_zero_point_change_to_the_top_eV": -0.2, "rev-vdW-DF2_prefactor_over_the_top_at_300_°C_per_s": "1.5e+13", "log10_rate_constant_per_s": {"rev-vdW-DF2": [5.7, 7.0, 8.0], "r²SCAN+rVV10": [4.5, 6.1, 7.2], "optB88-vdW": [5.2, 6.7, 7.7], "RPBE": [5.4, 6.8, 7.8], "range": [1.2, 0.9, 0.8], "range_without_RPBE": [1.2, 0.9, 0.8]}}, "backward": {"rev-vdW-DF2_zero_point_change_to_the_top_eV": -0.05, "rev-vdW-DF2_prefactor_over_the_top_at_300_°C_per_s": "2.1e+13", "log10_rate_constant_per_s": {"rev-vdW-DF2": [0.0, 2.4, 4.1], "r²SCAN+rVV10": [-2.2, 0.5, 2.5], "optB88-vdW": [-0.4, 2.1, 3.8], "RPBE": [1.0, 3.2, 4.8], "range": [3.2, 2.7, 2.3], "range_without_RPBE": [2.2, 1.9, 1.6]}}, "from_the_gas": {"about": "Of an ideal gas that is trapped at every collision, and then either leaves or takes this step, on 15 sites a nm².", "collisions_per_site_and_s_at_10_Pa": [12000.0, 11000.0, 10000.0], "log10_chance_per_collision": {"rev-vdW-DF2": [0.0, 0.0, 0.0], "r²SCAN+rVV10": [0.0, 0.0, 0.0], "optB88-vdW": [0.0, 0.0, 0.0], "RPBE": [0.0, 0.0, 0.0], "range": [0.0, 0.0, 0.0], "range_without_RPBE": [0.0, 0.0, 0.0]}}}, "in_rev-vdW-DF2": {"apart": {"CHCOH*": "C to 1 Al and 2 Ru (×2)", "CHCO*": "C to 1 Al and 2 Ru (×2); O to 1 Al", "H*": "H to 2 Ru"}, "along_the_path": {"before": {"eV_against_the_top_on_the_structures_mesh": -0.91, "parting_O4–H5_Å": 0.98, "bonded": "C to 1 Al and 2 Ru (×2)"}, "top": {"eV_against_the_top_on_the_structures_mesh": 0.0, "parting_O4–H5_Å": 1.32, "bonded": "C to 1 Al and 2 Ru; C to 1 Al and 1 Ru"}, "after": {"eV_against_the_top_on_the_structures_mesh": -0.94, "parting_O4–H5_Å": 2.62, "bonded": "C to 1 Al and 2 Ru; C to 1 Ru; H to 1 Ru"}}, "at_the_top": {"bonds_to_the_slab_Å": {"C1–Ru(s)": [2.12, 2.23], "C1–Al(s)": [2.28], "C3–Ru(s)": [2.02], "C3–Al(s)": [2.24]}, "own_bonds_Å": {"C1–H2": 1.1, "C1–C3": 1.4, "C3–O4": 1.3}, "bader_charge_e": -1.09, "bader_charges_e": {"C1": -0.55, "H2": 0.09, "C3": 0.25, "O4": -1.02, "H5": 0.15}, "work_function_eV": {"clean": 4.91, "with_it": 5.06}, "d_band_centre_of_the_bonded_atoms_when_clean_eV": -0.83, "largest_move_of_a_slab_atom_Å": 0.16, "wavenumbers_cm-1": "1520i 72 180 271 308 320 452 602 687 713 970 1023 1230 1489 3012", "structure_Å": "C1 0.00 0.00 1.56; H2 -0.51 0.41 2.44; C3 0.75 -1.18 1.56; O4 1.54 -1.84 2.34; H5 2.10 -2.76 1.57; Al(s) -1.39 0.92 0.00; Ru(s) 1.22 0.92 0.10; Ru(s) -0.52 -1.55 0.04; Al(s) 2.17 -1.56 -0.13"}}, "notes": ["No barrier was sought between the gas and its adsorbed state."], "run_times": ["a search for a fragment's poses with the learned potential PET-MAD (69 atoms): 364 s on 16 vCPUs (AMD EPYC).", "a search for a step's saddles with the learned potential PET-MAD (69 atoms): 552 s on 16 vCPUs (AMD EPYC).", "rev-vdW-DF2 search for a saddle and its ends in our DFT code, with the learned potential PET-MAD choosing the steps, 2 runs (69 atoms): 241 to 521 s each on 16 vCPUs (AMD EPYC, Intel Xeon).", "rev-vdW-DF2 relaxation of a slab in our DFT code (64 atoms): 22 s on 16 vCPUs (AMD EPYC).", "rev-vdW-DF2 single point on a slab in our DFT code, with a search for lower electronic states, 3 runs (64 to 69 atoms): 40 to 566 s each on 16 vCPUs (Intel Xeon).", "r²SCAN+rVV10 single point on a slab in our DFT code, with a search for lower electronic states, 2 runs (64 to 69 atoms): 60 to 121 s each on 16 vCPUs (AMD EPYC).", "optB88-vdW single point on a slab in our DFT code, with a search for lower electronic states, 2 runs (64 to 69 atoms): 56 to 61 s each on 16 vCPUs (Intel Xeon).", "RPBE single point on a slab in our DFT code, with a search for lower electronic states, 2 runs (64 to 69 atoms): 22 to 53 s each on 16 vCPUs (AMD EPYC, Intel Xeon).", "searches for saddles and their ends with a learned potential, and not DFT (69 atoms): 9 s on one shared H100.", "rev-vdW-DF2 force constants of an adsorbate by finite differences in our DFT code (69 atoms): 385 s on 16 vCPUs (Intel Xeon)."]}